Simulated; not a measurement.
{"formula": "Cs2CoBr4Cl2", "space_group": "Immm", "property": "magnetic ground state among collinear orders", "method": {"name": "r²SCAN+U+rVV10 (U = 2.3 eV on Co)", "program": "dft", "known_error": "On oxides and halides with a U in our tests, it told rightly whether a magnet has a net moment or is an antiferromagnet in 158 of 184, missed measured ordered moments by 0.3 μB on average, and gave an order to 10 of 11 that really have none. Its competing phases and elements may have used any of our builds. Put on one zero, their energies agreed within 0.13 meV per atom in nine of ten, but about one magnetic run in fifty ended in another state."}, "notes": ["The moments are spins alone, and a site's is that within a sphere whose radius is about 0.4 of its atom's shortest bond.", "The polarisation is averaged over about 0.1 eV.", "Moments that are too large can reverse the polarisation's sign, as they do in iron.", "With a U, an order of the d orbitals can distort a crystal far more than it really does."], "caution": "Some of these results are doubtful; see the notes after them.", "structure": {"cell": {"a": 7.058, "b": 7.092, "c": 10.935}, "sites": [["Cs", "4i", 0, 0, 0.2493], ["Co", "2b", 0, 0.5, 0.5], ["Br", "8n", 0.2512, 0.2507, 0], ["Cl", "4j", 0.5, 0, 0.2087]], "relaxed_in": "r²SCAN+U+rVV10 (U = 2.3 eV on Co)", "starting_structure": "a calculated one from the Alexandria database"}, "values": {"magnetic_order": "ferromagnetic", "kind_of_order_is_decided_in_this_method": true, "net_moment_μB_per_formula_unit": 1.18, "magnetisation_T": 0.05, "site_moments_μB": {"Co": 2.03, "Br": -0.13, "Cl": -0.08}, "spin_polarisation_at_fermi_level_percent": 47, "list_of_orders": [{"order": "parallel spins", "energy_meV_per_magnetic_atom": 0}, {"order": "spins opposed in none of the Co–Co pairs at 7.01 Å, none at 7.09 Å and all at 7.42 Å", "energy_meV_per_magnetic_atom": 10.7}, {"order": "spins opposed in half of the Co–Co pairs at 7.01 Å, none at 7.09 Å and 1/4 at 7.42 Å", "energy_meV_per_magnetic_atom": 12.6}, {"order": "spins opposed in all of the Co–Co pairs at 7.01 Å, none at 7.09 Å and half at 7.42 Å", "energy_meV_per_magnetic_atom": 35}]}, "ground_state": {"method": "r²SCAN+U+rVV10", "program": "dft", "energy_above_hull_meV_per_atom": 126}, "notes_on_the_results": {"notes": ["By their coarse meshes of k-points, the list's energies can be several meV off.", "The crystal's structure is within 0.1 Å of space group I4/mmm.", "The crystal's relaxation began in space group I4/mmm with 9 atoms in the primitive cell, and didn't keep that symmetry.", "This is the lowest state found from seven collinear starts. The list's distances and energies, per Co, are from rougher runs with fewer k-points, on the structure relaxed from parallel spins. With the two compared states relaxed and with the full k-points, the best other state of short period lies 12.1 meV per Co higher. An order that turns over less often, as with two layers up and two down, or unevenly, as with one spin in four, lies closer to parallel spins, at +10.0 meV per Co with the full k-points, but isn't counted as the best other state. The list leaves out further states, from +36 up.", "The electrons with a U may settle in several states, and this is the lowest that a search found in this cell. The orbitals with a U have less symmetry than the starting structure, and the atoms were free to follow. A run that starts from free atoms' orbitals, with high parallel spins, ends instead in another metallic state with moments of 2.6 μB. That lies 56 meV per atom above the lowest state that a search of the orbitals finds, with both on a starting guess that a learned potential had relaxed and DFT hadn't.", "It isn't a half-metal: the minority spin has a gap of 1.86 eV, but the Fermi level lies 0.12 eV below it.", "The crystal comes out as a metal with its U, which suits insulators: a U favours moments, and an order of charges or orbitals that would open a gap can be missed."]}}